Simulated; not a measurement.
{"formula": "Sr4Al6O12Te", "space_group": "I-43m", "property": "elastic stiffness", "method": {"name": "r²SCAN, from the stresses under strains of about 1% with the atoms relaxed, at 0 K", "program": "dft", "known_error": "In our tests of r²SCAN on semiconductors and insulators without moments, the bulk modulus was typically 6% from the measured one (167 crystals), and the shear modulus 4%, mostly too high (57)."}, "notes": ["The constants are the independent ones, in Voigt's notation.", "The first three moduli are a polycrystal's, as Hill's means of Reuss's and Voigt's bounds, and they give the sound speeds and the Debye temperature. The hydrostatic bulk modulus is a single crystal's, in the limit of zero pressure. The minimum conductivity is Cahill's estimate of what vibrations alone would carry in the same solid fully disordered, at high temperature, and isn't the crystal's.", "An elastically stable crystal can still have unstable vibrations.", "The values leave out spin–orbit coupling.", "The remaining notes are on the crystal's structure and ground state.", "The gap in r²SCAN is typically 20 to 30% too narrow, by our tests.", "With spin–orbit coupling a gap in r²SCAN is usually too narrow, so it needn't be nearer the real one than the gap without."], "structure": {"cell": {"a": 9.393}, "sites": [["Sr", "8c", 0.2075, 0.2075, 0.2075], ["Al", "12d", 0.25, 0.5, 0], ["O", "24g", 0.1563, 0.1563, 0.465], ["Te", "2a", 0, 0, 0]], "relaxed_in": "r²SCAN", "starting_structure": "a calculated one from the Materials Project"}, "values": {"bulk_modulus_GPa": 87.5, "shear_modulus_GPa": 38.7, "young_modulus_GPa": 101, "poisson_ratio": 0.31, "elastically_stable": true, "elastic_constants_GPa": {"C11": 123, "C12": 69.8, "C44": 49.8}, "density_g_per_cm3": 3.33, "hydrostatic_bulk_modulus_GPa": 87.5, "bulk_modulus_bounds_GPa": [87.5, 87.5], "shear_modulus_bounds_GPa": [36.8, 40.5], "universal_anisotropy_index": 0.5, "bulk_over_shear_modulus": 2.26, "young_moduli_along_x_y_z_GPa": [72.2, 72.2, 72.2], "linear_compressibilities_along_x_y_z_per_TPa": [3.81, 3.81, 3.81], "longitudinal_sound_speed_km_per_s": 6.46, "transverse_sound_speed_km_per_s": 3.4, "mean_sound_speed_km_per_s": 3.81, "debye_temperature_K": 432, "minimum_lattice_thermal_conductivity_W_per_m_K": 1.1}, "ground_state": {"method": "r²SCAN", "program": "dft", "energy_above_hull_meV_per_atom": 0, "magnetic_order": "none"}, "run_times": {"this_property": ["r²SCAN relaxation in a fixed cell for the elastic constants, 3 runs (23 atoms, 4×4×4 k-mesh): from 12 s (3 steps) to 65 s (7 steps) on 16 vCPUs (AMD EPYC), summing to 2.1 min."]}}